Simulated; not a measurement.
{"material": "amorphous In₅₁Ga₃₂Al₁₇ oxide", "nominal_atomic_percent": {"Al": 6.8, "Ga": 12.8, "In": 20.4, "O": 60.0}, "how_its_cells_were_made": "The learned potential PET-MAD-S 1.6 cooled 6 melts of about 100 atoms (starting temperature 3200 to 3600 K) at 71 to 79 K/ps, with its pressure corrected to DFT's, to 45% of their starting temperature, and then to 300 K in a few ps. VASP, in r²SCAN+rVV10 without spin, then relaxed each glass's atoms and volume at 0 K. Springs kept the hot anions from pairing. So fast a quench leaves more disorder than a real glass has, and the composition may really crystallise or unmix.", "cell": "Number 1 of 5. One cell's values scatter about the glass's.", "atoms_in_the_cell": {"Al": 7, "Ga": 13, "In": 20, "O": 60}, "structure": {"method": "A learned potential's quench, last relaxed in r²SCAN+rVV10 by our DFT code.", "cubic_cell_side_angstrom": 10.772, "positions_angstrom": {"Al": [[3.21, 4.43, 0.51], [9.27, 0.38, 6.63], [0.76, 2.39, 10.57], [8.74, 2.41, 2.53], [3.98, 9.4, 5.59], [8.56, 2.92, 5.21], [5.07, 8.04, 3.4]], "Ga": [[4.77, 7.68, 8.08], [3.31, 1.45, 5.07], [0.39, 0.99, 4.27], [1.99, 5.37, 8.39], [7.51, 6.97, 9.2], [0.92, 0.67, 7.72], [1.74, 8.22, 7.36], [7.71, 6.67, 3.6], [5.79, 2.28, 3.45], [6.23, 2.15, 6.78], [10.23, 10.63, 1.36], [10.04, 8.82, 9.06], [1.25, 6.89, 10.72]], "In": [[1.07, 3.89, 2.92], [9.32, 3.56, 8.24], [6.2, 4.12, 9.42], [4.24, 5.24, 3.02], [6.94, 10.07, 1.85], [1.8, 6.7, 4.62], [9.71, 6.16, 6.62], [4.5, 5.17, 6.53], [3.86, 1.5, 1.23], [9.21, 7.58, 1.38], [2.11, 9.18, 2.68], [5.62, 10.27, 9.05], [5.3, 7.27, 0.34], [8.28, 1.42, 10.5], [6.93, 8.46, 6.22], [2.62, 9.79, 10.23], [9.16, 4.6, 0.59], [9.94, 8.83, 4.67], [1.25, 3.45, 6.21], [3.54, 2.14, 8.63]], "O": [[1.57, 1.69, 9.17], [6.71, 8.56, 8.32], [9.05, 7.43, 8.26], [8.38, 7.1, 5.25], [5.36, 8.73, 1.84], [9.87, 10.49, 8.22], [3.01, 6.77, 7.76], [7.46, 2.99, 3.77], [10.43, 2.04, 7.05], [0.24, 10.43, 3.01], [3.32, 5.12, 4.88], [8.62, 0.63, 2.04], [4.36, 3.41, 10.16], [8.8, 4.28, 6.29], [2.17, 2.89, 0.79], [3.39, 7.59, 3.32], [2.24, 5.43, 10.16], [9.97, 9.17, 0.22], [10.41, 3.58, 9.97], [2.41, 1.59, 6.69], [4.35, 8.57, 9.75], [0.3, 7.63, 6.19], [5.61, 0.84, 2.34], [5.51, 9.07, 4.72], [7.91, 1.61, 6.23], [8.1, 5.1, 9.47], [0.5, 7.85, 3.37], [7.05, 10.57, 10.57], [0.08, 10.7, 5.73], [5.07, 2.09, 5.18], [1.86, 9.9, 8.22], [10.45, 6.24, 0.5], [8.21, 8.55, 2.96], [8.45, 9.8, 5.8], [7.43, 7.48, 0.21], [10.37, 1.08, 0.07], [4.38, 3.14, 2.63], [5.68, 6.24, 9.19], [4.68, 5.45, 0.99], [4.55, 9.43, 7.23], [8.64, 5.74, 2.39], [5.54, 6.9, 6.53], [3.21, 10.54, 4.43], [4.06, 0.58, 10.11], [2.95, 4.02, 7.54], [10.24, 3.22, 1.9], [2.38, 0.01, 1.37], [9.74, 2.15, 4.16], [2.12, 8.22, 0.75], [7.81, 3.0, 1.04], [5.24, 1.19, 7.88], [7.61, 2.47, 8.86], [2.63, 8.32, 5.72], [0.61, 4.88, 4.76], [0.82, 7.73, 9.05], [5.91, 6.49, 3.56], [1.77, 2.25, 4.22], [2.36, 5.17, 2.05], [0.38, 4.91, 7.6], [5.91, 3.89, 7.29]]}}, "density": {"method": "The volume that VASP's r²SCAN+rVV10 gave after the learned potential's quench.", "known_error": "It was 4% from the measured density (root mean square) in 45 oxide glasses and dense films.", "g_per_cm3": 5.78}, "thermal_conductivity": {"method": "Calculated by the harmonic theory of Allen and Feldman, in r²SCAN+rVV10 without spin, by our plane-wave PAW DFT code. That relaxed the cell's atoms again at its volume, to 0.003 eV/Å, and found its force constants by perturbation theory, at 500 eV and Γ. They were interpolated to 4×4×4 wavevectors, with the long-ranged forces of the Born charges. A mode's diffusivity sums its couplings to the others by the heat flux, and we gave that sum's delta function a Gaussian's standard deviation of 1.1 meV, which is four spacings of the lower half of the modes. The modes have Bose–Einstein statistics, and the structure is frozen at every temperature. Anharmonicity, the long free paths of sound waves, any electrons' heat and a film's interfaces are left out.", "known_error": "It usually reads low, and it failed its check on films. For about 55 bulk oxide glasses at room temperature, it gave a median 0.8 of the measured value, and 0.65 to 1.1 for eight in ten. About a quarter of those were measured as diffusivities, which we multiplied by our own heat capacities. For 19 oxide and nitride films the median was 0.8 too, but that range was 0.5 to 1.6, and it predicted the changes between one laboratory's films no better than assuming none. In–Zn and In–Ga–Zn oxides read 0.45 to 0.75, and no oxide of Hf or Zr could be checked. Other temperatures are nearly unchecked, and the cold values can be much lower still, as Si₃N₄'s was at 100 K.", "at_300_k_w_per_m_k": 0.763, "along_x_y_and_z_at_300_k_w_per_m_k": [0.753, 0.752, 0.784], "by_temperature_w_per_m_k": {"100 K": 0.43, "150 K": 0.564, "200 K": 0.656, "250 K": 0.719, "300 K": 0.763, "400 K": 0.817, "500 K": 0.847, "600 K": 0.864}}, "dielectric_response": {"method": "Perturbation theory in r²SCAN+rVV10 by our DFT code, on a shifted 2×2×2 mesh, with the ions' part from the harmonic modes at Γ. One soft mode can dominate that part in a cell.", "known_error": "These weren't themselves checked against measurements. In 356 oxide cells both constants were a median 2% above those of a method in VASP, whose static constant erred by about 25% against measured oxides. That one was 1.6 to 1.8 times too high for five of nine films with much La or Zr, and only 0.4 to 0.6 of the four highest measured constants, those of Nb₂O₅, SrTa₂O₆, LaLuO₃ and a bismuth borate.", "electronic_dielectric_constant": 3.87, "static_dielectric_constant": 13.9, "mean_born_charges_e": {"Al": 2.85, "Ga": 2.92, "In": 3.21, "O": -2.04}}, "notes_on_the_results": {"remarks": ["One melt gave no relaxation. The relaxation stalled."]}, "run_times": ["r²SCAN+rVV10 relaxation, perturbation theory with a field and Allen–Feldman sums in our DFT code (100 atoms): 485 s on 16 vCPUs (AMD EPYC)."]}